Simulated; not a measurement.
{"formula": "Ag6Br5Cl", "space_group": "P3m1", "property": "Bader charges", "method": {"name": "r²SCAN+rVV10, with Bader's analysis of the density", "program": "our DFT code", "known_error": "In our tests on over 100 crystals, our DFT code's and VASP's mean charges of an element differed by 0.01 e in the median, and by about 0.3 e at most, in perchlorates, where our DFT code's match a calculation with all the electrons."}, "notes": ["Sites are numbered by element in the order of the structure's list, and are given only where an element's atoms differ by 0.05 e or more.", "A Bader charge is not an oxidation state: in a salt it's usually smaller, and in an alloy it also counts how the atoms share the space.", "Our own script averages the atoms' charges, and gives any maximum of the density on a bond between two like atoms of a non-metal or metalloid to those atoms.", "The remaining notes are on the crystal's structure and ground state.", "r²SCAN+rVV10 puts Cu's and Ag's filled d levels too high, so such a compound's gap is typically 1 to 2 eV too narrow, and can close."], "caution": "The crystal's structure or ground state is in some doubt; see the notes after the results.", "structure": {"cell": {"a": 4.306, "c": 19.856}, "sites": [["Ag", "1a", 0, 0, 0], ["Ag", "1a", 0, 0, 0.3166], ["Ag", "1a", 0, 0, 0.6553], ["Ag", "1b", "1/3", "2/3", 0.5716], ["Ag", "1b", "1/3", "2/3", 0.9082], ["Ag", "1c", "2/3", "1/3", 0.2327], ["Br", "1a", 0, 0, 0.1768], ["Br", "1a", 0, 0, 0.5155], ["Br", "1a", 0, 0, 0.8567], ["Br", "1b", "1/3", "2/3", 0.7112], ["Br", "1c", "2/3", "1/3", 0.3723], ["Cl", "1b", "1/3", "2/3", 0.0417]], "relaxed_in": "r²SCAN+rVV10", "starting_structure": "a calculated one, made by putting other elements into a structure from the Materials Project or the Crystallography Open Database and relaxing it with the learned potential PET-OMat"}, "values": {"mean_charges_e": {"Ag": 0.46, "Br": -0.44, "Cl": -0.56}, "charges_of_unlike_sites_e": {"Ag1": 0.54, "Ag2": 0.44, "Ag3": 0.44, "Ag4": 0.44, "Ag5": 0.47, "Ag6": 0.44}, "mean_basin_volumes_Å3": {"Ag": 21.3, "Br": 32.4, "Cl": 27.6}}, "ground_state": {"method": "r²SCAN+rVV10", "program": "our DFT code", "energy_above_hull_meV_per_atom": 77, "magnetic_order": "none"}, "notes_on_the_results": {"notes": ["The remaining notes are on the crystal's structure and ground state.", "The crystal's relaxation moved far from the starting structure.", "Another structure of this formula, one from Alexandria in space group C2/m, lies 76 meV per atom below the crystal."]}, "run_times": {"this_property": ["Our DFT code, r²SCAN+rVV10 single point with Bader charges (12 atoms, 162 k-points): 54 s on 4 vCPUs (Intel Xeon)."]}}